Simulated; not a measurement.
{"formula": "Nb14WIn", "space_group": "P4/mmm", "property": "Bader charges", "method": {"name": "r²SCAN, with Bader's analysis of the density", "program": "our DFT code", "known_error": "In our tests on over 100 crystals, our DFT code's and VASP's mean charges of an element differed by 0.01 e in the median, and by about 0.3 e at most, in perchlorates, where our DFT code's match a calculation with all the electrons."}, "notes": ["Sites are numbered by element in the order of the structure's list, and are given only where an element's atoms differ by 0.05 e or more.", "A Bader charge is not an oxidation state: in a salt it's usually smaller, and in an alloy it also counts how the atoms share the space.", "Our own script averages the atoms' charges, and gives any maximum of the density on a bond between two like atoms of a non-metal or metalloid to those atoms.", "Electrons between the atoms, as in an electride, count as an atom's unless the density has a maximum there.", "The values leave out spin–orbit coupling."], "values": {"mean_charges_e": {"Nb": 0.12, "W": -0.94, "In": -0.77}, "charges_of_unlike_sites_e": {"Nb1": -0.04, "Nb2": 0.01, "Nb3": 0.1, "Nb4": 0.08, "Nb5": 0.17}, "mean_basin_volumes_Å3": {"Nb": 17.6, "W": 21.0, "In": 21.5}}, "structure": {"cell": {"a": 6.614, "c": 6.613}, "sites": [["Nb", "1a", 0, 0, 0], ["Nb", "1c", 0.5, 0.5, 0], ["Nb", "2e", 0, 0.5, 0.5], ["Nb", "2f", 0, 0.5, 0], ["Nb", "8r", 0.2418, 0.2418, 0.2474], ["W", "1b", 0, 0, 0.5], ["In", "1d", 0.5, 0.5, 0.5]], "relaxed_in": "r²SCAN", "starting_structure": "a calculated one from the Alexandria database"}, "ground_state": {"method": "r²SCAN", "program": "our DFT code", "energy_above_hull_meV_per_atom": 17, "magnetic_order": "none"}, "run_times": {"this_property": ["Our DFT code, r²SCAN single point with Bader charges (16 atoms, 686 k-points): 27 s on 16 vCPUs (AMD EPYC)."]}}